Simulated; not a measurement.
{"formula": "GaGeS", "space_group": "R-3m", "property": "Seebeck coefficient against doping and temperature", "of": {"carriers": "holes"}, "method": {"name": "Boltzmann equation at a constant relaxation time, on r²SCAN's bands with spin–orbit coupling and without rVV10", "program": "The DFT code and BoltzTraP2 26.3.1", "known_error": "In our tests on 18 doped crystals with gaps under 1 eV in r²SCAN, it missed 76 measured coefficients by 24 μV/K in the median, and nine in ten by under 100. Our checks add no k-points between the lines that a note describes, so a value can occasionally be off by several times what they show, above all where many bands cross near an edge, as in a supercell."}, "notes": ["The undoped values hang on the gap, and the coefficient above all on the assumption that electrons and holes have the same relaxation time. At 300 K they hold only for a perfect crystal, since a real one's defects can outnumber so few carriers.", "Each mass is that of one parabolic band with as many holes and the same conductivity or Seebeck coefficient. Those are of the holes alone, and count the undoped crystal's own among them.", "While one sign of carrier conducts, the coefficient depends on how the relaxation time changes with energy, and not on its length. The second set of values has scattering in proportion to the density of states, which in doped crystals missed measurements by more, nearly always falling short, and sometimes had the wrong sign.", "Doping only moves the Fermi level in the static crystal's bands, which is crude at 10²¹ per cm³. Phonon drag and polarons are left out, and whether the crystal can be so doped or so heated isn't calculated."], "caution": "Some of these results are doubtful; see the notes after them.", "structure": {"cell": {"a": 3.765, "c": 32.453}, "sites": [["Ga", "6c", 0, 0, 0.2447], ["Ge", "6c", 0, 0, 0.3192], ["S", "6c", 0, 0, 0.1185]], "relaxed_in": "r²SCAN+rVV10", "starting_structure": "a calculated one from the Alexandria database"}, "values": {"net_doping_per_cm3": [1e+18, 1e+19, 1e+20, 1e+21], "seebeck_coefficient_microvolt_per_K": {"300 K": [399, 203, 59, null], "600 K": [203, 286, 131, null], "900 K": [-11, 239, 182, null]}, "seebeck_coefficient_with_scattering_by_density_of_states_microvolt_per_K": {"300 K": [375, 178, 21, null], "600 K": [-141, 218, 77, null], "900 K": [-177, 1, 120, null]}, "seebeck_coefficient_by_axis_microvolt_per_K": {"a": {"300 K": [399, 203, 59, null], "600 K": [266, 287, 131, null], "900 K": [48, 266, 182, null]}, "c": {"300 K": [-255, 172, null, null], "600 K": [-457, -608, 370, null], "900 K": [-320, -397, 258, null]}}, "conductivity_over_relaxation_time_1e18_per_ohm_m_s": {"300 K": [0.1, 0.96, 6.1, null], "600 K": [0.14, 0.75, 6.0, null], "900 K": [0.58, 0.83, 5.8, null]}, "conductivity_over_relaxation_time_by_axis_1e18_per_ohm_m_s": {"a": {"300 K": [0.15, 1.4, 9.2, null], "600 K": [0.19, 1.1, 9.0, null], "900 K": [0.73, 1.2, 8.8, null]}, "c": {"300 K": [2.8e-05, 0.00015, null, null], "600 K": [0.035, 0.0043, 0.0017, null], "900 K": [0.28, 0.099, 0.021, null]}}, "undoped_seebeck_coefficient_microvolt_per_K": {"300 K": -91, "600 K": -71, "900 K": -55}, "undoped_seebeck_coefficient_with_scattering_by_density_of_states_microvolt_per_K": {"300 K": -491, "600 K": -264, "900 K": -185}, "undoped_seebeck_coefficient_by_axis_microvolt_per_K": {"a": {"300 K": 53, "600 K": 9, "900 K": 1}, "c": {"300 K": -661, "600 K": -393, "900 K": -308}}, "undoped_conductivity_over_relaxation_time_1e18_per_ohm_m_s": {"300 K": 0.0023, "600 K": 0.13, "900 K": 0.6}, "undoped_conductivity_over_relaxation_time_by_axis_1e18_per_ohm_m_s": {"a": {"300 K": 0.0028, "600 K": 0.15, "900 K": 0.73}, "c": {"300 K": 0.0014, "600 K": 0.075, "900 K": 0.32}}, "undoped_carriers_of_each_sign_per_cm3": {"300 K": 8900000000000000.0, "600 K": 5.9e+17, "900 K": 3.3e+18}, "fermi_level_below_the_valence_band_top_eV": {"300 K": [-0.07, 0.0, 0.12, null], "600 K": [-0.18, -0.06, 0.1, null], "900 K": [-0.22, -0.14, 0.07, null]}, "conductivity_mass_in_electron_masses": {"300 K": [0.28, 0.29, 0.46, null], "600 K": [0.37, 0.38, 0.47, null], "900 K": [0.43, 0.44, 0.48, null]}, "seebeck_mass_in_electron_masses": {"300 K": [0.48, 0.46, 0.43, null], "600 K": [0.47, 0.48, 0.55, null], "900 K": [0.53, 0.54, 0.6, null]}, "highest_power_factor_over_relaxation_time_1e10_W_per_m_K2_s": {"300 K": 4.8, "600 K": 14, "900 K": 23}, "doping_at_that_power_factor_per_cm3": {"300 K": 3e+20, "600 K": 3e+20, "900 K": 3e+20}, "seebeck_coefficient_at_that_power_factor_microvolt_per_K": {"300 K": 54, "600 K": 90, "900 K": 121}, "with_a_coefficient_of_at_least_100_microvolt_per_K": {"highest_power_factor_over_relaxation_time_1e10_W_per_m_K2_s": {"300 K": 4.0, "600 K": 13}, "doping_at_that_power_factor_per_cm3": {"300 K": 1e+19, "600 K": 2e+20}, "seebeck_coefficient_at_that_power_factor_microvolt_per_K": {"300 K": 175, "600 K": 101}}, "gap_of_these_bands_eV": 0.33}, "ground_state": {"method": "r²SCAN+rVV10", "program": "dft", "energy_above_hull_meV_per_atom": 50, "magnetic_order": "none"}, "notes_on_the_results": {"notes": ["The undoped crystal's own electrons and holes change the coefficient by 10 μV/K or more up to 10¹⁸ per cm³ at 600 K and up to 10¹⁹ at 900 K, and the second set's often at heavier doping and lower temperature too. Those values, of which some even have their sign reversed, hang on the gap, and on giving electrons and holes the same relaxation time. r²SCAN usually makes a gap too narrow. HSE06 gives these bands a gap of 0.67 eV.", "The bands have a gap of 0.33 eV, against a gap of 0.43 eV without spin–orbit coupling.", "Within 0.3 eV of their top, the valence bands have maxima at Γ (one valley) and at the zone-boundary point k = (0, 0, 1.5) (one valley, 0.19 eV lower). Here k is in the reciprocal axes of the conventional cell. Valleys with a barrier of under 15 meV between them count as one. Where two bands cross, the interpolation can make the crossing look like a valley.", "The sums count the calculated bands' states within 1.2 eV of the band edges, with BoltzTraP2's limit on the Fermi function's argument (fd._FD_XMAX) set to 60. For the second set, our script finds the mean squared velocity at each energy in bins of 0.005 meV, on up to eight randomly shifted k-meshes.", "BoltzTraP2 interpolated the bands from 246 k-points that symmetry leaves distinct, and misses further points near the edges by about 1 meV. The crystal's lattice planes lie up to 10.8 Å apart, so each k-point near a band edge was put on a line of 12 across the zone, at right angles to those planes. As a check, the sums were repeated with lines of half as many, and with a Fourier series that is smoother from one line to the next, each time with other random shifts. That changes the given tables of Seebeck coefficients and conductivities by 5% or less, with a coefficient's size taken as at least 86 μV/K and at most 500. Any that it changes by over 5%, or doesn't give, is null, as is an axis's coefficient wherever its conductivity is. So is any mass or power factor that rests on one, or itself changes by over 10%, or whose best doping isn't settled.", "A Seebeck coefficient is also null where the Fermi level would lie over 0.5 eV beyond the gap, which wasn't calculated.", "The values without an axis are for grains of all orientations side by side. It can conduct under 5% as well along c as it does at best, so the coefficient there is of little use, and a few carriers of the other sign can set it.", "The highest power factor is sought among the dopings of 10¹⁷ to 10²¹ per cm³ that give the coefficient the carriers' own sign, and leave the Fermi level within 0.5 eV of the gap. At 300 and 600 K its coefficient is under 100 μV/K in size, so the carriers' own conduction of heat would leave a poor thermoelectric.", "The remaining notes are on the crystal's structure and ground state.", "In r²SCAN+rVV10, a gap as narrow as this crystal's is often half the real one, or less."]}, "run_times": {"this_property": ["r²SCAN single point, 2 runs (6 atoms): 7 s (100 k-points) and 11 s (432 k-points) on 4 vCPUs (AMD EPYC).", "r²SCAN single point with band energies, 2 runs (6 atoms, 169 k-points): 6 s (bands at 7 k-points) and 12 s (bands at 89 k-points) on 4 vCPUs (AMD EPYC).", "r²SCAN+SOC single point with band energies, 3 runs (6 atoms, 169 k-points): from 4 s (bands at 49 k-points) to 12 s (bands at 77 k-points) on 16 vCPUs, summing to 24 s.", "r²SCAN+SOC single point with band energies (6 atoms, 169 k-points, bands at 131 k-points): 80 s on 4 vCPUs (Intel Xeon).", "BoltzTraP2, band interpolation and Boltzmann transport, 3 runs (6 atoms, 5 bands): from 7 s (246 irreducible k-points) to 10 s (171 irreducible k-points) on 4 vCPUs (AMD EPYC), summing to 26 s.", "BoltzTraP2, band interpolation and search for valleys (6 atoms, 5 bands, 121 irreducible k-points): 2 s on 4 vCPUs (AMD EPYC).", "Together these used 16 vCPU-minutes."]}}